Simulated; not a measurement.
{"formula": "C9H12Cl2NO4P", "space_group": "P-1", "property": "effective masses", "method": {"name": "r²SCAN+rVV10 without spin–orbit coupling or phonons, as the bare bands' conductivity masses, averaged over each edge's carriers at 300 K", "program": "The DFT code and BoltzTraP2 26.3.1"}, "notes": ["A carrier's mass is the harmonic mean over directions.", "The distance to the next band is the least at one k-point, among the states within 0.1 eV of the edge.", "A density-of-states mass gives the effective density of states at 300 K, and can lie under the conductivity mass where a band isn't parabolic.", "Values are capped at 50 mₑ. A heavier mass is only rough, and the interpolation's noise can make it far too light.", "Coordinates of k are in the reciprocal axes of the conventional cell.", "The remaining notes are on the crystal's structure and ground state.", "In a crystal of molecules, the gap in r²SCAN+rVV10 was typically 35 to 45% narrower than by G₀W₀ in our tests."], "values": {"electron_mass_mₑ": 5.4, "electron_masses_by_direction_mₑ": {"at 3° from a": 2.9, "at 14° from the normal to the ac plane": 5.0, "at 2° from the normal to the ab plane": "over 50"}, "electron_density_of_states_mass_mₑ": 5.3, "effective_density_of_conduction_states_at_300_K_per_cm3": 3.1e+20, "conduction_bottom_at": "zone-boundary point k = (0, 0, 0.5)", "distance_to_the_next_conduction_band_eV": 0.39, "hole_mass_mₑ": 17, "hole_masses_by_direction_mₑ": {"at 17° from c": 9.9, "at 12° from [1−10]": 22, "at 25° from the normal to the bc plane": 40}, "hole_density_of_states_mass_mₑ": 12, "effective_density_of_valence_states_at_300_K_per_cm3": 1e+21, "valence_top_at": "zone-boundary point k = (−0.5, 0.5, 0.5)", "distance_to_the_next_valence_band_eV": 0.0}, "structure": {"cell": {"a": 7.716, "b": 7.825, "c": 11.054, "alpha": 97.23, "beta": 110.54, "gamma": 101.56}, "sites": [["C", "2i", -0.0086, 0.2307, 0.4868], ["C", "2i", 0.0296, 0.7738, 0.3953], ["C", "2i", 0.0691, 0.8685, 0.8079], ["C", "2i", 0.1003, 0.3523, 0.72], ["C", "2i", 0.1403, 0.3594, 0.4765], ["C", "2i", 0.1744, 0.3836, 0.3611], ["C", "2i", 0.1541, 0.3507, 0.1377], ["C", "2i", 0.2483, 0.4814, 0.7139], ["C", "2i", 0.2683, 0.4874, 0.5946], ["H", "2i", 0.0348, 0.9662, 0.7476], ["H", "2i", 0.0254, 0.7383, 0.1679], ["H", "2i", 0.1137, 0.8648, 0.5997], ["H", "2i", 0.0939, 0.9253, 0.9092], ["H", "2i", 0.0336, 0.3777, 0.062], ["H", "2i", 0.1485, 0.8703, 0.3913], ["H", "2i", 0.198, 0.8341, 0.8047], ["H", "2i", 0.1995, 0.2447, 0.0929], ["H", "2i", 0.2901, 0.4986, 0.3759], ["H", "2i", 0.2725, 0.4708, 0.1814], ["H", "2i", 0.347, 0.5776, 0.8029], ["H", "2i", 0.4532, 0.7148, 0.6638], ["P", "2i", 0.4022, 0.9332, 0.1979], ["O", "2i", 0.0864, 0.3557, 0.8368], ["O", "2i", 0.1898, 0.881, 0.1498], ["O", "2i", 0.4079, 0.6121, 0.5869], ["O", "2i", 0.4926, 0.8775, 0.7797], ["N", "2i", 0.0917, 0.2911, 0.2394], ["Cl", "2i", 0.4895, 0.1557, 0.6315], ["Cl", "2i", 0.4852, 0.7838, 0.0743]], "relaxed_in": "r²SCAN+rVV10", "starting_structure": "a measured one from the Crystallography Open Database"}, "ground_state": {"method": "r²SCAN+rVV10", "program": "dft", "energy_above_hull_meV_per_atom": 189, "magnetic_order": "none"}, "notes_on_the_results": {"notes": ["Electrons, whose edge lies at the zone-boundary point k = (0, 0, 0.5): 2.93 mₑ at 3° from a, 4.99 at 14° from the normal to the ac plane and 61 at 2° from the normal to the ab plane, with a harmonic mean of 5.37. Their density-of-states mass, with all bands and valleys, is 5.33 mₑ. At the edge's own wavevector, the next band lies 0.58 eV higher. Among the states within 0.1 eV of the edge, that vertical distance falls to about 0.39 eV.", "The remaining notes are on the crystal's structure and ground state.", "Its volume ends 7% smaller than in the measured structure from which it began. The calculation leaves out thermal and zero-point expansion."], "on_the_method": {"known_error": "We have no test on crystals of molecules or on bands as narrow as its electrons' and holes', whose masses depend strongly on the functional, and whose real carriers often hop as small polarons."}}, "run_times": {"this_property": ["r²SCAN+rVV10 single point with band energies, 5 runs (58 atoms, 18 k-points): from 9 s (bands at 1 k-point) to 1.8 min (bands at 320 k-points) on 16 vCPUs (Intel Xeon), summing to 4.1 min.", "BoltzTraP2, band interpolation and Boltzmann transport (58 atoms, 6 bands, 321 irreducible k-points): 3 s on 4 vCPUs (AMD EPYC).", "Together these used 66 vCPU-minutes."]}}